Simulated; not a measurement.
{"series": "Wet etching by HCl, with 3 further water molecules: Si–OSiH₃, with OH or OSiH₃ on the centre", "what_changes": "the number of OSiH₃ groups on the centre", "about": "These values are gathered from the members' own records, and the series may have further members that aren't given here. A pair of members is compared in the methods that have both. The methods disagree on it if two put it in opposite orders, each by more than any stated margin, and it's otherwise too close to tell if one is within that margin. Signs are counted likewise. A percentage is null where the mean size is within the margin. Agreement between methods doesn't show that they're right.", "quantities": [{"quantity": "the free-energy barrier at 25 °C, in kJ/mol, as the largest rise from the separate reactants, their complex or an intermediate", "methods_and_checks": ["Each cluster is a free molecule, whose name gives the bond that breaks after a dash, or as atoms 1 and 2 of its SMILES, and one step's rate isn't a film's etch rate. The functionals' values are def2-TZVPD single points by PySCF 2.15.1, in SMD water unless another continuum is named, on B3LYP-D4's structures, which a learned potential proposed, and with B3LYP-D4's vibrations. Any CCSD(T) is Psi4 1.11's DLPNO, with MP2's correction to the basis limit and ωB97M-V's solvation. The separate reactants are the cluster alone, and the etchant with its waters, each at 1 mol/L but for water, which is pure. Every method's barrier is along the path whose top is the lowest found by ωB97M-V, though it may start from a minimum beside that path, and every method's highest free energy is on that same path, which needn't be the lowest by the other methods. These calculations missed their check against measurements. ωB97M-V's barriers are 13 kJ/mol (17%) off on average for molecules in water, and order 49 of 53 clearly different pairs rightly, but its differences are about as far off as the measured ones are large. Against films' etch rates it's 27 kJ/mol (30%) off for Si, Ge and their compounds, and 44 (54%) too low for metals' oxides. It orders only 24 of 35 clear pairs of films rightly, and wrongly makes nitride faster than silica in dilute HF, and Ge slower than Si in H₂O₂.", "The etchant's parts start together, and the cost of bringing them together from a dilute bath is left out."], "members": [{"member": "Si(OH)₃–OSiH₃", "note": "Associative. Its zero leaves out the coming together of Cl⁻ and H₃O⁺ from a dilute bath, whose free energy is +22 kJ/mol by ωB97M-V at 1 mol/L, from three waters round each. Its record lists a doubt.", "ωB97M-V": 85.3, "PBE0-D3(BJ)": 93.4, "r²SCAN-D4": 94.2, "LC-ωPBE-D3(BJ)": 89.1, "CCSD(T)": 86.9, "ωB97M-V in C-PCM": 84.4}, {"member": "Si(OSiH₃)(OH)₂–OSiH₃", "note": "Associative. Its zero leaves out the coming together of Cl⁻ and H₃O⁺ from a dilute bath, whose free energy is +22 kJ/mol by ωB97M-V at 1 mol/L, from three waters round each.", "ωB97M-V": 85.6, "PBE0-D3(BJ)": 93.3, "r²SCAN-D4": 94.5, "LC-ωPBE-D3(BJ)": 89.2, "ωB97M-V in C-PCM": 84.1}, {"member": "Si(OSiH₃)₂(OH)–OSiH₃", "note": "Direct. Its zero leaves out the coming together of Cl⁻ and H₃O⁺ from a dilute bath, whose free energy is +22 kJ/mol by ωB97M-V at 1 mol/L, from three waters round each.", "ωB97M-V": 87.1, "PBE0-D3(BJ)": 95.5, "r²SCAN-D4": 96.5, "LC-ωPBE-D3(BJ)": 89.5, "ωB97M-V in C-PCM": 87.2}], "agreement": {"margin": 4.0, "all methods": {"on_each_member's_sign": {"agree": 3, "disagree": 0}, "on_each_pair's_order": {"agree": 0, "disagree": 0, "too_close_to_tell": 3}}, "PBE0-D3(BJ) against ωB97M-V": {"on_each_member's_sign": {"agree": 3, "disagree": 0}, "on_each_pair's_order": {"agree": 0, "disagree": 0, "too_close_to_tell": 3}, "mean_difference": 8.07, "mean_absolute_difference_as_percent_of_the_mean_size": 9.4, "mean_absolute_difference_in_changes_between_members_as_percent_of_their_mean_size": null}, "r²SCAN-D4 against ωB97M-V": {"on_each_member's_sign": {"agree": 3, "disagree": 0}, "on_each_pair's_order": {"agree": 0, "disagree": 0, "too_close_to_tell": 3}, "mean_difference": 9.07, "mean_absolute_difference_as_percent_of_the_mean_size": 10.5, "mean_absolute_difference_in_changes_between_members_as_percent_of_their_mean_size": null}, "LC-ωPBE-D3(BJ) against ωB97M-V": {"on_each_member's_sign": {"agree": 3, "disagree": 0}, "on_each_pair's_order": {"agree": 0, "disagree": 0, "too_close_to_tell": 3}, "mean_difference": 3.27, "mean_absolute_difference_as_percent_of_the_mean_size": 3.8, "mean_absolute_difference_in_changes_between_members_as_percent_of_their_mean_size": null}, "ωB97M-V in C-PCM against ωB97M-V": {"on_each_member's_sign": {"agree": 3, "disagree": 0}, "on_each_pair's_order": {"agree": 0, "disagree": 0, "too_close_to_tell": 3}, "mean_difference": -0.767, "mean_absolute_difference_as_percent_of_the_mean_size": 1.0, "mean_absolute_difference_in_changes_between_members_as_percent_of_their_mean_size": null}}}, {"quantity": "the path's highest free energy above the separate reactants at 25 °C, in kJ/mol", "methods_and_checks": ["Each cluster is a free molecule, whose name gives the bond that breaks after a dash, or as atoms 1 and 2 of its SMILES, and one step's rate isn't a film's etch rate. The functionals' values are def2-TZVPD single points by PySCF 2.15.1, in SMD water unless another continuum is named, on B3LYP-D4's structures, which a learned potential proposed, and with B3LYP-D4's vibrations. Any CCSD(T) is Psi4 1.11's DLPNO, with MP2's correction to the basis limit and ωB97M-V's solvation. The separate reactants are the cluster alone, and the etchant with its waters, each at 1 mol/L but for water, which is pure. Every method's barrier is along the path whose top is the lowest found by ωB97M-V, though it may start from a minimum beside that path, and every method's highest free energy is on that same path, which needn't be the lowest by the other methods. These calculations missed their check against measurements. ωB97M-V's barriers are 13 kJ/mol (17%) off on average for molecules in water, and order 49 of 53 clearly different pairs rightly, but its differences are about as far off as the measured ones are large. Against films' etch rates it's 27 kJ/mol (30%) off for Si, Ge and their compounds, and 44 (54%) too low for metals' oxides. It orders only 24 of 35 clear pairs of films rightly, and wrongly makes nitride faster than silica in dilute HF, and Ge slower than Si in H₂O₂.", "The etchant's parts start together, and the cost of bringing them together from a dilute bath is left out."], "members": [{"member": "Si(OH)₃–OSiH₃", "ωB97M-V": 85.3, "PBE0-D3(BJ)": 93.4, "r²SCAN-D4": 94.2, "LC-ωPBE-D3(BJ)": 89.1, "CCSD(T)": 86.9, "ωB97M-V in C-PCM": 84.4}, {"member": "Si(OSiH₃)(OH)₂–OSiH₃", "ωB97M-V": 85.6, "PBE0-D3(BJ)": 93.3, "r²SCAN-D4": 94.5, "LC-ωPBE-D3(BJ)": 89.2, "ωB97M-V in C-PCM": 84.1}, {"member": "Si(OSiH₃)₂(OH)–OSiH₃", "ωB97M-V": 87.1, "PBE0-D3(BJ)": 95.5, "r²SCAN-D4": 96.5, "LC-ωPBE-D3(BJ)": 89.5, "ωB97M-V in C-PCM": 87.2}], "agreement": {"margin": 4.0, "all methods": {"on_each_member's_sign": {"agree": 3, "disagree": 0}, "on_each_pair's_order": {"agree": 0, "disagree": 0, "too_close_to_tell": 3}}, "PBE0-D3(BJ) against ωB97M-V": {"on_each_member's_sign": {"agree": 3, "disagree": 0}, "on_each_pair's_order": {"agree": 0, "disagree": 0, "too_close_to_tell": 3}, "mean_difference": 8.07, "mean_absolute_difference_as_percent_of_the_mean_size": 9.4, "mean_absolute_difference_in_changes_between_members_as_percent_of_their_mean_size": null}, "r²SCAN-D4 against ωB97M-V": {"on_each_member's_sign": {"agree": 3, "disagree": 0}, "on_each_pair's_order": {"agree": 0, "disagree": 0, "too_close_to_tell": 3}, "mean_difference": 9.07, "mean_absolute_difference_as_percent_of_the_mean_size": 10.5, "mean_absolute_difference_in_changes_between_members_as_percent_of_their_mean_size": null}, "LC-ωPBE-D3(BJ) against ωB97M-V": {"on_each_member's_sign": {"agree": 3, "disagree": 0}, "on_each_pair's_order": {"agree": 0, "disagree": 0, "too_close_to_tell": 3}, "mean_difference": 3.27, "mean_absolute_difference_as_percent_of_the_mean_size": 3.8, "mean_absolute_difference_in_changes_between_members_as_percent_of_their_mean_size": null}, "ωB97M-V in C-PCM against ωB97M-V": {"on_each_member's_sign": {"agree": 3, "disagree": 0}, "on_each_pair's_order": {"agree": 0, "disagree": 0, "too_close_to_tell": 3}, "mean_difference": -0.767, "mean_absolute_difference_as_percent_of_the_mean_size": 1.0, "mean_absolute_difference_in_changes_between_members_as_percent_of_their_mean_size": null}}}, {"quantity": "the free energy of the whole reaction with the neutral reagent, between separate molecules with no explicit water at 25 °C, in kJ/mol", "methods_and_checks": ["Each cluster is a free molecule, whose name gives the bond that breaks after a dash, or as atoms 1 and 2 of its SMILES, and one step's rate isn't a film's etch rate. The functionals' values are def2-TZVPD single points by PySCF 2.15.1, in SMD water unless another continuum is named, on B3LYP-D4's structures, which a learned potential proposed, and with B3LYP-D4's vibrations. Any CCSD(T) is Psi4 1.11's DLPNO, with MP2's correction to the basis limit and ωB97M-V's solvation. The separate reactants are the cluster alone, and the etchant with its waters, each at 1 mol/L but for water, which is pure.", "Against eight measured equilibria, ωB97M-V's net reactions are 28 kJ/mol (109%) too favourable for the four in which HF replaces a borate's OH, and 6 (47%) off on average for the rest."], "members": [{"member": "Si(OH)₃–OSiH₃", "ωB97M-V": 14.4, "PBE0-D3(BJ)": 9.7, "r²SCAN-D4": 13.2, "LC-ωPBE-D3(BJ)": 14.6, "CCSD(T)": 17.4, "ωB97M-V in C-PCM": 20.6}, {"member": "Si(OSiH₃)(OH)₂–OSiH₃", "ωB97M-V": 17.8, "PBE0-D3(BJ)": 13.5, "r²SCAN-D4": 16.8, "LC-ωPBE-D3(BJ)": 18.3, "CCSD(T)": 20.2, "ωB97M-V in C-PCM": 24.0}, {"member": "Si(OSiH₃)₂(OH)–OSiH₃", "ωB97M-V": 17.0, "PBE0-D3(BJ)": 13.2, "r²SCAN-D4": 16.4, "LC-ωPBE-D3(BJ)": 17.9, "CCSD(T)": 18.9, "ωB97M-V in C-PCM": 23.0}], "agreement": {"margin": 4.0, "all methods": {"on_each_member's_sign": {"agree": 3, "disagree": 0}, "on_each_pair's_order": {"agree": 0, "disagree": 0, "too_close_to_tell": 3}}, "PBE0-D3(BJ) against ωB97M-V": {"on_each_member's_sign": {"agree": 3, "disagree": 0}, "on_each_pair's_order": {"agree": 0, "disagree": 0, "too_close_to_tell": 3}, "mean_difference": -4.27, "mean_absolute_difference_as_percent_of_the_mean_size": 26.0, "mean_absolute_difference_in_changes_between_members_as_percent_of_their_mean_size": null}, "r²SCAN-D4 against ωB97M-V": {"on_each_member's_sign": {"agree": 3, "disagree": 0}, "on_each_pair's_order": {"agree": 0, "disagree": 0, "too_close_to_tell": 3}, "mean_difference": -0.933, "mean_absolute_difference_as_percent_of_the_mean_size": 5.7, "mean_absolute_difference_in_changes_between_members_as_percent_of_their_mean_size": null}, "LC-ωPBE-D3(BJ) against ωB97M-V": {"on_each_member's_sign": {"agree": 3, "disagree": 0}, "on_each_pair's_order": {"agree": 0, "disagree": 0, "too_close_to_tell": 3}, "mean_difference": 0.533, "mean_absolute_difference_as_percent_of_the_mean_size": 3.3, "mean_absolute_difference_in_changes_between_members_as_percent_of_their_mean_size": null}, "CCSD(T) against ωB97M-V": {"on_each_member's_sign": {"agree": 3, "disagree": 0}, "on_each_pair's_order": {"agree": 0, "disagree": 0, "too_close_to_tell": 3}, "mean_difference": 2.43, "mean_absolute_difference_as_percent_of_the_mean_size": 14.8, "mean_absolute_difference_in_changes_between_members_as_percent_of_their_mean_size": null}, "ωB97M-V in C-PCM against ωB97M-V": {"on_each_member's_sign": {"agree": 3, "disagree": 0}, "on_each_pair's_order": {"agree": 0, "disagree": 0, "too_close_to_tell": 3}, "mean_difference": 6.13, "mean_absolute_difference_as_percent_of_the_mean_size": 37.4, "mean_absolute_difference_in_changes_between_members_as_percent_of_their_mean_size": null}}}]}